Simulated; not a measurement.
{"formula": "NiPdCuSn", "space_group": "F-43m", "property": "Mössbauer parameters", "of": {"nucleus": "119Sn"}, "method": {"name": "r²SCAN", "program": "dft", "known_error": "In our tests its isomer shifts missed 27 measured ones by 0.12 mm/s on average, and its splittings were typically a quarter off, and too large for tin(II)."}, "notes": ["The parameters are for atoms at rest. Velocities are for the γ ray of 23.87 keV.", "The isomer shift is against CaSnO₃ or SnO₂, from the density at the nucleus by a straight line that is fitted to the measured shifts of 27 sites. How well it ranks similar crystals hasn't been tested.", "The values leave out spin–orbit coupling."], "values": {"sites": {"Sn": {"isomer_shift_mm_per_s": 1.34, "quadrupole_splitting_mm_per_s": 0}}}, "structure": {"cell": {"a": 6.111}, "sites": [["Ni", "4a", 0, 0, 0], ["Pd", "4b", 0.5, 0.5, 0.5], ["Cu", "4c", 0.25, 0.25, 0.25], ["Sn", "4d", 0.75, 0.75, 0.75]], "relaxed_in": "r²SCAN", "starting_structure": "a calculated one from the Alexandria database"}, "ground_state": {"method": "r²SCAN", "program": "dft", "energy_above_hull_meV_per_atom": 69, "magnetic_order": "none"}, "notes_on_the_results": {"notes": ["By Löwdin's projections, Sn's valence shell holds 1.39 s and 3.12 p electrons. These counts move charge from anions to cations, so they compare only between sites with like neighbours, and to about 0.03 electron. In a few test crystals an s electron was worth about +3.6 mm/s of shift, and a p electron −0.4."]}, "run_times": {"this_property": ["r²SCAN single point with electric field gradients, 2 runs (4 atoms): 44 s (19×19×19 k-mesh) and 94 s (26×26×26 k-mesh) on 4 vCPUs (Intel Xeon).", "r²SCAN single point (4 atoms, 15×15×15 k-mesh): 33 s on 4 vCPUs (Intel Xeon).", "Together these used 11 vCPU-minutes."]}}